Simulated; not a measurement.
{"material": "amorphous SiO₂/largely crystalline HfO₂ with an oxide layer of 50% P and 50% U", "family": "dipole layers between amorphous silica and largely crystalline hafnia", "design": {"dopant": "U", "codopant": "P", "share": 50}, "added_cations_1e14_per_cm2": {"P": 3.63, "U": 3.63}, "method": "Learned potentials made this structure. NEP89 quenched the two films, and PET-MAD relaxed them, and then, with every mass set to 25 u, melted the middle of the stack at 5000 K, held it at 3200 K for 4.5 ps, cooled it to 1400 K in 9 ps and then to 100 K, and relaxed it. r²SCAN at 500 eV (PAW, Γ point, dipole correction) then relaxed it for up to 12 steps, towards 0.12 eV/Å. Atoms tagged 0 stayed where the potentials put them, and those tagged 2 moved as one body. The undoped stacks' and crystalline oxides' values were calculated beforehand in the DFT code, with the same PAW files. A threshold shift is the vacuum step of a blank, which is the same stack with a layer of HfO₂, less this stack's. In trials with P alone, no chain of bonds joined the silica to the hafnia in 3 of 16 cells. The shift of such a cell is that of two separate faces with the oxide between them, and not of a bonded gate stack.", "check_against_measurements": "This method missed its check: for six elements, differences between mean shifts were 0.32 V off, where 0.25 was allowed and predicting no change gives 0.44. That supports a large change's direction, and not its size. The other quantities are unchecked. No measured shift was compared for P. No measured shift was compared for U.", "limits": "There is no silicon channel, gate metal or fixed charge, and the layer was put at the interface by hand. The potentials have no explicit long-range electrostatics. PET-MAD's energies favour large dipoles more than r²SCAN's do, so it probably exaggerates differences between layers. The slab's free faces can set its gap. The melt's height is fixed by an assumed volume for each oxide, which the added thickness mostly repeats.", "note": "This is one small glass. Its step scatters from glass to glass by 0.6 to 1.2 V, depending on the layer, so only the mean of many is a prediction. A state's shares are as the DFT code divides it among the atoms, and another division would give other shares.", "zero_of_the_shifts": "The blank only adds HfO₂ to HfO₂, which should shift nothing, yet its vacuum step lies 0.26 ± 0.05 V from that of the stack with no layer, for an unknown cause. So the zero of these shifts is unsure by about that much, and those from the blank were mostly more negative than the measured ones.", "threshold_shift_of_all_cells_V": {"mean": -0.467, "standard_error": 0.073, "cells": 119, "mean_from_the_stack_with_no_layer": -0.19}, "r2SCAN": {"vacuum_step_hafnia_less_silica_eV": -1.51, "slab_gap_eV": 2.123, "highest_filled_state_shares": {"O": 0.94, "Si": 0.0, "Hf": 0.05, "U": 0.01, "P": 0.0}, "lowest_empty_state_shares": {"O": 0.09, "Si": 0.0, "Hf": 0.0, "U": 0.91, "P": 0.0}, "threshold_shift_V": 0.544, "largest_force_left_eV_per_angstrom": 0.069, "dopants": {"P": {"effective_coordination_number": 3.89, "oxygen_bond_angstrom": 1.538, "share_of_its_oxygens_on_Si": 0.0, "share_of_its_oxygens_on_Hf": 0.73}, "U": {"effective_coordination_number": 4.26, "oxygen_bond_angstrom": 2.002, "share_of_its_oxygens_on_Si": 0.35, "share_of_its_oxygens_on_Hf": 0.24}}, "Si_O_Si_bridges": 44, "oxygens_on_one_Si": 8, "O_O_bonds": 0}, "HSE06_on_that_structure": {"vacuum_step_hafnia_less_silica_eV": -1.636, "slab_gap_eV": 3.593}, "structure_from_the_learned_potentials": {"cell_angstrom": [10.5, 10.5, 31.0], "elements": "O Si Si Si O O O Si O O O O O O O Si O O Si Si O O Si O O Si O O Si O Si O Si O Si O O O Si O O O O O Si Si O O O Si O O O O Si O O Si O O O O O Si O Si O Si Si Si O O O O Hf O O O Hf Hf O Hf O Hf Hf O O Hf O O O O Hf O O O O Hf Hf O O O Hf O O Hf O O O O Hf O Hf Hf O O Hf Hf Hf O O O O O O O O O Hf O O Hf Hf Hf Hf O O O O Hf O O O O O O U U O O O O O P O O O O O P O P O O P O O O U O O U O O", "tags": "000101011001010100111011011100010111100000010000100101010111101011000101121212111112222212121112122222221121222112121211212212111121221211222111111111111111111111111111111111", "positions_angstrom": [[7.743, 0.365, 5.812], [9.655, 6.299, 8.431], [7.18, 1.645, 6.687], [3.801, 6.903, 14.216], [1.966, 5.513, 6.014], [2.714, 3.898, 9.924], [10.245, 7.582, 7.646], [2.162, 9.087, 10.54], [9.062, 8.928, 12.437], [6.762, 8.245, 5.618], [7.498, 1.3, 8.265], [1.094, 2.252, 11.188], [8.402, 5.485, 7.78], [5.258, 0.534, 11.978], [0.429, 5.288, 8.353], [7.862, 8.054, 13.011], [3.124, 0.401, 7.039], [3.268, 7.054, 7.777], [10.12, 9.896, 11.743], [2.349, 3.258, 11.341], [3.504, 2.364, 12.004], [9.973, 4.476, 6.061], [4.245, 7.236, 11.138], [5.707, 4.743, 17.224], [5.882, 6.712, 7.605], [8.459, 5.823, 11.103], [7.588, 6.818, 11.978], [7.125, 10.061, 10.391], [1.796, 0.036, 7.909], [5.55, 1.588, 6.488], [4.544, 6.226, 8.363], [0.658, 8.913, 11.036], [3.195, 3.532, 8.455], [5.085, 8.592, 10.912], [8.872, 3.465, 11.339], [2.481, 2.152, 16.044], [2.655, 5.807, 14.609], [1.057, 1.199, 8.803], [6.973, 10.341, 8.814], [4.412, 6.795, 5.478], [4.245, 4.676, 7.981], [9.366, 8.758, 5.627], [4.045, 2.17, 8.564], [8.558, 0.496, 14.791], [7.913, 9.271, 6.207], [8.308, 4.665, 6.383], [7.144, 5.593, 5.58], [2.264, 9.379, 8.954], [2.037, 4.57, 12.203], [2.872, 6.86, 6.199], [5.365, 10.351, 8.456], [2.73, 7.615, 10.784], [7.734, 9.245, 7.856], [2.832, 10.309, 11.38], [6.051, 6.814, 5.993], [9.526, 2.877, 9.956], [7.751, 3.126, 6.357], [6.035, 9.704, 11.558], [9.714, 0.393, 10.516], [3.391, 0.538, 13.908], [0.185, 0.395, 12.864], [1.903, 3.441, 7.443], [9.164, 6.655, 9.918], [0.908, 4.65, 6.92], [7.648, 4.436, 10.771], [3.708, 0.8, 12.326], [0.64, 10.018, 6.938], [0.274, 8.526, 6.446], [4.538, 0.976, 7.606], [0.112, 1.655, 10.044], [1.712, 7.989, 5.809], [6.608, 9.058, 12.924], [5.54, 8.602, 19.096], [2.155, 5.853, 23.7], [2.61, 5.773, 21.45], [10.128, 2.357, 23.494], [0.596, 3.319, 14.096], [2.156, 9.353, 23.703], [4.624, 2.387, 21.28], [8.466, 2.254, 21.698], [9.766, 1.124, 20.921], [6.937, 6.252, 15.659], [5.195, 2.669, 15.715], [3.621, 9.352, 25.1], [6.286, 0.609, 23.999], [7.401, 2.36, 23.701], [4.873, 5.858, 23.516], [6.286, 7.607, 23.999], [6.296, 5.87, 19.652], [4.916, 0.606, 25.473], [8.062, 8.986, 19.732], [7.731, 4.109, 25.517], [2.969, 9.52, 21.664], [2.884, 2.055, 20.661], [8.774, 6.26, 20.111], [7.398, 9.358, 23.704], [8.574, 6.541, 17.23], [3.621, 2.351, 25.101], [8.878, 2.357, 25.081], [10.17, 7.607, 25.448], [7.73, 0.61, 25.516], [10.126, 5.856, 23.493], [3.62, 5.852, 25.098], [4.873, 9.357, 23.517], [6.585, 7.658, 21.77], [10.343, 4.82, 20.267], [2.473, 7.601, 25.517], [1.551, 0.338, 21.954], [2.473, 4.102, 25.516], [4.916, 7.603, 25.474], [1.041, 0.602, 23.981], [2.139, 9.274, 19.861], [7.552, 7.344, 18.903], [1.041, 4.102, 23.979], [3.542, 6.536, 19.757], [2.473, 0.602, 25.522], [7.298, 5.673, 21.429], [8.878, 5.856, 25.081], [4.516, 4.946, 18.992], [1.176, 4.395, 21.818], [10.171, 4.104, 25.449], [3.97, 7.381, 17.553], [10.168, 0.607, 25.449], [4.916, 4.106, 25.475], [4.006, 4.348, 20.901], [4.874, 2.359, 23.518], [6.877, 0.871, 21.83], [4.762, 6.252, 9.964], [6.485, 9.69, 20.703], [2.454, 7.64, 22.099], [2.156, 2.351, 23.703], [2.149, 7.691, 18.698], [1.04, 7.603, 23.979], [8.877, 9.356, 25.081], [1.124, 1.244, 20.138], [7.4, 5.857, 23.702], [3.292, 8.39, 14.606], [1.146, 6.335, 20.075], [7.731, 7.607, 25.515], [6.286, 4.108, 23.999], [10.126, 9.357, 23.494], [4.602, 0.072, 21.091], [0.593, 7.021, 13.211], [8.9, 4.245, 21.617], [10.248, 4.892, 18.088], [10.31, 5.591, 15.72], [9.896, 1.602, 14.367], [0.813, 5.31, 13.672], [6.347, 3.928, 21.919], [8.759, 2.515, 12.603], [6.413, 7.719, 17.092], [7.862, 2.718, 19.749], [7.052, 2.595, 17.432], [5.086, 8.426, 17.604], [0.523, 3.08, 19.496], [9.644, 4.919, 11.904], [0.461, 7.229, 17.575], [5.413, 2.858, 19.343], [1.531, 1.095, 18.224], [6.748, 2.143, 18.898], [10.173, 2.408, 16.493], [6.193, 3.505, 16.365], [0.895, 0.152, 15.267], [8.018, 7.336, 14.441], [10.079, 6.076, 17.132], [2.866, 4.172, 18.074], [2.149, 9.162, 17.141], [5.196, 6.512, 14.962], [1.349, 2.985, 17.346], [4.785, 9.686, 16.848], [6.568, 0.664, 19.068], [2.752, 10.23, 15.677], [7.279, 4.222, 15.503], [4.262, 6.708, 12.647]]}, "structure_after_r2SCAN": {"cell_angstrom": [10.5, 10.5, 31.0], "elements": "O Si Si Si O O O Si O O O O O O O Si O O Si Si O O Si O O Si O O Si O Si O Si O Si O O O Si O O O O O Si Si O O O Si O O O O Si O O Si O O O O O Si O Si O Si Si Si O O O O Hf O O O Hf Hf O Hf O Hf Hf O O Hf O O O O Hf O O O O Hf Hf O O O Hf O O Hf O O O O Hf O Hf Hf O O Hf Hf Hf O O O O O O O O O Hf O O Hf Hf Hf Hf O O O O Hf O O O O O O U U O O O O O P O O O O O P O P O O P O O O U O O U O O", "tags": "000101011001010100111011011100010111100000010000100101010111101011000101121212111112222212121112122222221121222112121211212212111121221211222111111111111111111111111111111111", "positions_angstrom": [[7.743, 0.365, 5.812], [9.655, 6.299, 8.431], [7.18, 1.645, 6.687], [3.999, 6.892, 14.235], [1.966, 5.513, 6.014], [2.727, 3.91, 9.924], [10.245, 7.582, 7.646], [2.237, 9.113, 10.549], [9.182, 8.961, 12.536], [6.762, 8.245, 5.618], [7.498, 1.3, 8.265], [1.195, 2.25, 11.221], [8.402, 5.485, 7.78], [5.361, 0.543, 11.981], [0.429, 5.288, 8.353], [7.971, 8.091, 13.081], [3.124, 0.401, 7.039], [3.268, 7.054, 7.777], [10.236, 9.919, 11.831], [2.44, 3.268, 11.356], [3.611, 2.382, 12.002], [9.973, 4.476, 6.061], [4.344, 7.246, 11.147], [5.939, 4.778, 17.327], [5.882, 6.712, 7.605], [8.562, 5.832, 11.17], [7.728, 6.837, 12.069], [7.198, 10.074, 10.384], [1.796, 0.036, 7.909], [5.55, 1.588, 6.488], [4.544, 6.226, 8.363], [0.757, 8.93, 11.114], [3.195, 3.532, 8.455], [5.213, 8.58, 10.925], [8.99, 3.481, 11.438], [2.682, 2.145, 16.181], [2.8, 5.848, 14.595], [1.057, 1.199, 8.803], [6.973, 10.341, 8.814], [4.412, 6.795, 5.478], [4.245, 4.676, 7.981], [9.366, 8.758, 5.627], [4.045, 2.17, 8.564], [8.775, 0.547, 14.903], [7.913, 9.271, 6.207], [8.308, 4.665, 6.383], [7.144, 5.593, 5.58], [2.264, 9.379, 8.954], [2.168, 4.588, 12.234], [2.872, 6.86, 6.199], [5.365, 10.351, 8.456], [2.832, 7.658, 10.83], [7.734, 9.245, 7.856], [2.934, 10.345, 11.349], [6.051, 6.814, 5.993], [9.599, 2.889, 10.036], [7.751, 3.126, 6.357], [6.139, 9.71, 11.573], [9.801, 0.42, 10.626], [3.499, 0.522, 13.89], [0.334, 0.391, 12.971], [1.903, 3.441, 7.443], [9.196, 6.64, 9.934], [0.908, 4.65, 6.92], [7.744, 4.438, 10.909], [3.809, 0.814, 12.313], [0.64, 10.018, 6.938], [0.274, 8.526, 6.446], [4.538, 0.976, 7.606], [0.183, 1.668, 10.093], [1.712, 7.989, 5.809], [6.716, 9.09, 12.951], [5.762, 8.642, 19.189], [2.353, 5.891, 23.811], [2.838, 5.796, 21.559], [10.326, 2.395, 23.604], [0.829, 3.337, 14.158], [2.354, 9.391, 23.814], [4.853, 2.377, 21.39], [8.625, 2.362, 21.819], [9.96, 1.262, 21.049], [7.108, 6.288, 15.752], [5.419, 2.729, 15.784], [3.819, 9.39, 25.211], [6.484, 0.647, 24.109], [7.599, 2.398, 23.812], [5.071, 5.896, 23.627], [6.484, 7.645, 24.11], [6.52, 5.904, 19.76], [5.114, 0.644, 25.584], [8.286, 9.004, 19.836], [7.93, 4.147, 25.628], [3.174, 9.542, 21.771], [3.092, 2.078, 20.815], [8.992, 6.317, 20.205], [7.596, 9.396, 23.814], [8.793, 6.599, 17.303], [3.819, 2.389, 25.211], [9.076, 2.395, 25.192], [10.368, 7.645, 25.559], [7.928, 0.648, 25.627], [10.325, 5.894, 23.604], [3.818, 5.89, 25.209], [5.071, 9.395, 23.628], [6.799, 7.703, 21.881], [10.562, 4.88, 20.354], [2.671, 7.639, 25.628], [1.735, 0.339, 22.058], [2.671, 4.14, 25.627], [5.115, 7.641, 25.584], [1.239, 0.64, 24.092], [2.398, 9.268, 19.947], [7.768, 7.378, 18.987], [1.239, 4.14, 24.089], [3.76, 6.54, 19.849], [2.671, 0.64, 25.632], [7.523, 5.722, 21.525], [9.076, 5.894, 25.192], [4.737, 4.945, 19.107], [1.383, 4.444, 21.913], [10.37, 4.142, 25.56], [4.183, 7.425, 17.647], [10.367, 0.645, 25.56], [5.115, 4.144, 25.585], [4.239, 4.362, 21.027], [5.072, 2.397, 23.628], [7.052, 0.936, 21.925], [4.794, 6.25, 9.962], [6.718, 9.733, 20.805], [2.676, 7.666, 22.199], [2.354, 2.389, 23.813], [2.372, 7.702, 18.785], [1.239, 7.641, 24.089], [9.075, 9.394, 25.192], [1.317, 1.301, 20.293], [7.598, 5.895, 23.812], [3.534, 8.394, 14.663], [1.372, 6.372, 20.162], [7.929, 7.645, 25.626], [6.484, 4.146, 24.11], [10.324, 9.395, 23.604], [4.815, 0.088, 21.19], [0.706, 7.033, 13.287], [9.134, 4.314, 21.72], [10.433, 4.915, 18.169], [10.508, 5.592, 15.792], [10.12, 1.641, 14.469], [0.955, 5.321, 13.712], [6.602, 3.947, 22.021], [8.952, 2.552, 12.724], [6.603, 7.75, 17.169], [8.075, 2.796, 19.835], [7.256, 2.618, 17.517], [5.296, 8.469, 17.704], [0.803, 3.148, 19.561], [9.784, 4.955, 11.95], [0.709, 7.219, 17.624], [5.62, 2.855, 19.438], [1.692, 1.121, 18.359], [6.978, 2.179, 18.992], [10.374, 2.403, 16.51], [6.415, 3.546, 16.455], [1.139, 0.123, 15.341], [8.135, 7.403, 14.526], [10.282, 6.093, 17.202], [3.114, 4.19, 18.159], [2.364, 9.166, 17.162], [5.379, 6.481, 14.992], [1.564, 2.968, 17.474], [4.994, 9.733, 16.949], [6.841, 0.696, 19.169], [2.985, 10.205, 15.701], [7.504, 4.268, 15.599], [4.416, 6.721, 12.659]]}, "run_times": ["melt and quench of 2 cells with the learned potential PET-MAD, 64 runs (174 atoms): 2,369 to 5,615 s each on 4 vCPUs (AMD EPYC, Intel Xeon).", "r²SCAN relaxation, 128 runs (174 atoms): 483 to 8,116 s each on 16 vCPUs (AMD EPYC, Intel Xeon).", "HSE06 single point, 4 runs (174 atoms): 619 to 844 s each on 16 vCPUs (AMD EPYC)."]}